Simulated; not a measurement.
{"formula": "TiAl3", "space_group": "I4/mmm", "property": "thermal expansion", "method": {"name": "the quasi-harmonic approximation to first order (Grüneisen's relation), by finite displacements in r²SCAN", "program": "The DFT code for the forces and stresses, with our own scripts for the phonons and their sums", "known_error": "In our test of r²SCAN on 24 metals, mostly elements, the mean coefficient near 300 K was typically 10% from the measured one, and nine in ten were within 27%, while along an axis r²SCAN and PBEsol differed by up to 7 × 10⁻⁶/K in seven metals, and by 17 in a layered one."}, "notes": ["The phonons are frozen waves at 3 special wavevectors, in supercells of up to 32 atoms, with the crystal pulled and pushed by up to 0.8%.", "The modes and the stiffness are kept as at 0 K, so above 300 K a real crystal's coefficient usually rises further than these do.", "The full quasi-harmonic approximation, which lets the crystal soften as it swells, is no surer than the first order. Here it takes each frequency as a straight line in the strain, which raised its value by 1 to 8% in our test on seven cubic crystals.", "In our test, a finer set of wavevectors typically moved the Grüneisen parameter of a group of modes by under 0.1, but by up to 0.4, and its mean frequency by up to 6%.", "In a metal the axes are much less sure than their mean.", "Left out are defects, melting and other changes of phase, and any anharmonicity beyond the modes' shift with strain.", "In our test the first-order coefficient in plain r²SCAN was 14 to 32% too low for Li, Na, K, Mg and Al.", "The electrons are smeared by 0.25 eV, which weakens any anomaly that comes from the Fermi surface.", "A mean coefficient is over the directions, and at one temperature unless a range is named. The bulk moduli are Reuss's bound. Those at 0 and 300 K are the static lattice's at those temperatures' volumes, so they have only the softening that comes from swelling. The modes are grouped by frequency, and their Grüneisen parameters are weighted by heat capacity. Those, the thermal pressures and any compliances are at the volume of 0 K with zero-point motion, and the mean coefficient is the thermal pressure over three times the modulus there."], "structure": {"cell": {"a": 3.853, "c": 33.607}, "sites": [["Ti", "4e", 0, 0, 0.0583], ["Ti", "4e", 0, 0, 0.3136], ["Al", "4c", 0, 0.5, 0], ["Al", "4d", 0, 0.5, 0.25], ["Al", "4e", 0, 0, 0.1873], ["Al", "4e", 0, 0, 0.4377], ["Al", "8g", 0, 0.5, 0.1236]], "relaxed_in": "r²SCAN", "starting_structure": "a calculated one from the Materials Cloud three-dimensional crystals database, as copied in the data set Massive Atomic Diversity"}, "values": {"mean_linear_expansion_at_300_K_1e-6_per_K": 10.3, "expansion_by_axis_at_300_K_1e-6_per_K": {"a": 9.7, "b": 9.7, "c": 11.6}, "thermal_pressure_by_axis_at_300_K_MPa_per_K": {"a": 3.4, "b": 3.4, "c": 3.6}, "compliances_at_0_K_per_TPa": {"S11 + S12": 3.71, "S13": -0.84, "S33": 4.8}, "mean_linear_expansion_by_temperature_1e-6_per_K": {"100 K": 4.3, "200 K": 8.8, "300 K": 10.3, "400 K": 11.0, "500 K": 11.3, "700 K": 11.6, "1000 K": 11.9, "1300 K": 12.0}, "mean_linear_expansion_from_300_to_1000_K_1e-6_per_K": 11.5, "fully_quasi_harmonic_expansion_at_300_K_1e-6_per_K": 10.8, "electrons_part_of_expansion_1e-6_per_K": 0.1, "mean_gruneisen_parameter_at_300_K": 1.5, "mean_frequency_by_third_of_the_modes_cm-1": {"lowest": 185, "middle": 266, "highest": 339}, "gruneisen_parameter_by_third_of_the_modes": {"lowest": 1.4, "middle": 1.5, "highest": 1.6}, "part_of_mean_expansion_by_third_of_the_modes_1e-6_per_K": {"lowest": 3.5, "middle": 3.5, "highest": 3.3}, "thermal_pressure_at_300_K_MPa_per_K": 3.5, "zero_point_swelling_percent_of_volume": 0.67, "volume_at_300_K_Å3_per_atom": 15.78, "density_at_300_K_g_per_cm3": 3.39, "static_bulk_modulus_GPa": 115, "bulk_modulus_at_0_K_GPa": 113, "bulk_modulus_at_300_K_GPa": 111, "heat_capacity_at_constant_pressure_at_300_K_J_per_K_mol_atoms": 22.3, "specific_heat_at_300_K_J_per_g_K": 0.691, "electrons_part_of_heat_capacity_J_per_K_mol_atoms": 0.2}, "measured": ["Measured on Al3Ti (tI8, I4/mmm): bulk modulus 105.6 GPa (polycrystal, average of single-crystal constants).", "Measured on Al3Ti (D0_22, I4/mmm): density 3.369 g/cm³.", "Measured on Al3Ti (tetragonal, I4/mmm): density 3.37 g/cm³."], "ground_state": {"method": "r²SCAN", "program": "dft", "energy_above_hull_meV_per_atom": 0, "magnetic_order": "none"}, "notes_on_the_results": {"notes": ["The wavevectors were chosen by the learned potentials PET-OMAD and PET-MAD, which give 12.7 and 11.4 × 10⁻⁶/K for the mean coefficient, on structures that the potentials relaxed and DFT didn't. To judge by them, this set may miss the mean coefficient by 0.1 × 10⁻⁶/K, and an axis by 1.1. In our tests such a set typically missed a denser one's mean coefficient by 1%, and one time in ten by 4%, and an axis by three times as much.", "No mode at these wavevectors has a negative Grüneisen parameter.", "In DFT the crystal passes our test of stability at the wavevectors that give these numbers, near the volume that zero-point motion gives it. It is stable throughout the zone in the learned potentials PET-OMAD, PET-MAD and PET-OMat, on structures that the potentials relaxed and DFT didn't.", "A separate calculation of its harmonic spectrum, by frozen waves, found no imaginary mode at its own wavevectors."]}, "run_times": {"this_property": ["The learned potential PET-OMAD, relaxation, and quasi-harmonic phonons in supercells (16-atom unit cell): 85 s on 4 vCPUs (Intel Xeon).", "The learned potential PET-MAD, relaxation, and quasi-harmonic phonons in supercells (16-atom unit cell): 2.6 min on 4 vCPUs (Intel Xeon).", "The learned potential PET-OMat, relaxation, and quasi-harmonic phonons in supercells (16-atom unit cell): 85 s on 4 vCPUs (Intel Xeon).", "r²SCAN single point, 20 runs (16 atoms, 200 k-points): 7 to 10 s each on 4 vCPUs (AMD EPYC), summing to 3.0 min.", "r²SCAN single point, 128 runs (32 atoms): from 15 s to 79 s (both of those: 60 k-points) on 16 vCPUs, summing to 58 min.", "Together these used 16 vCPU-hours."]}}